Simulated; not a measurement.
{"formula": "Sr2Ca2MnFe3O12", "space_group": "Pm", "property": "orbital make-up of the electronic states", "method": {"name": "r²SCAN+U (U = 1.7 eV on Mn and 2.5 eV on Fe), with Löwdin's projections of the states", "program": "our DFT code", "known_error": "In our tests on eleven compounds of Cr to Ni, VASP's U, which acts on other orbitals than our DFT code's, gave the d states 1 to 9 points more of the valence edge, in one made the lowest empty state another band's, and moved the d states' centre up by up to 0.4 eV and the anion's p down by up to 0.6 in the five where those were compared, while another choice of orbitals often changes a share by 10 to 60% of itself."}, "notes": ["Our DFT code projects the states on free atoms' orbitals, made orthogonal by Löwdin's method, and our own script averages over energy, so counts and shares are approximate.", "A shell's centre is the mean energy of the middle 80% of its filled states, over all its element's atoms, and its marks are the means around their 10% and 90% points. Its count includes its share of the bonds, so a formally empty shell has one too.", "What a shell has below the lowest energy that is counted, as in the 2s bands of N, O and F, is left out, so its count can be short.", "Energies are from the Fermi level, and states are counted down to −12 eV. A shell may have gaps between its marks, so its centre is a mean and needn't be a level. Weight in a distant band can pull a mark far out, and the centre too.", "The U lowers the filled states of the shell that it acts on and raises the empty ones, so these figures depend on its size.", "Densities of states are of both spins, and are converged to about 5%, except beside narrow peaks and in dips. Those at the Fermi level are averaged over about 0.1 eV, so beside a steep edge they take in its tail.", "The rest of the states lies in shells that aren't named, such as most elements' outer s, or in no orbital, as between the atoms. Most metals' empty p shells aren't projected on, so their neighbours' counts and shares take in part of that weight.", "The empty d shells of Sr and Ca are projected on for the shares, and not for the counts.", "The d shells of Sr and Ca are wide enough to take in part of the neighbours' states, so their weight at the Fermi level can be too high.", "The remaining notes are on the crystal's structure and ground state.", "r²SCAN+U can choose the wrong magnetic order, or give one to a crystal that really has none."], "caution": "The crystal's structure or ground state is in some doubt; see the notes after the results.", "values": {"filled_shells": {"Mn 3d": {"electrons_per_atom": 4.8, "centre_eV": -4.04, "lower_mark_eV": -5.6, "upper_mark_eV": -1.1}, "Fe 3d": {"electrons_per_atom": 5.6, "centre_eV": -6.0, "lower_mark_eV": -7.4, "upper_mark_eV": -2.3}, "O 2p": {"electrons_per_atom": 5.1, "centre_eV": -2.6, "lower_mark_eV": -5.5, "upper_mark_eV": -0.8}}, "states_at_the_fermi_level_per_eV_per_atom": 0.11, "mean_states_per_eV_per_atom_in_ranges_from_the_fermi_level": {"−1.5 to 0 eV": 0.73, "−0.3 to 0 eV": 0.15, "0 to 0.3 eV": 0.1, "0 to 1.5 eV": 0.11}, "shares_at_the_fermi_level_percent": {"O 2p": 74, "Fe 3d": 17, "Mn 3d": 4, "the rest": 4}, "states_at_the_fermi_level_per_eV_per_atom_of_its_element": {"Sr 4d": 0.003, "Ca 3d": 0.004, "Mn 3d": 0.093, "Fe 3d": 0.13, "O 2p": 0.14}}, "structure": {"cell": {"a": 7.635, "b": 7.573, "c": 7.625, "beta": 89.95}, "sites": [["Sr", "1a", -0.0105, 0, 0.0018], ["Sr", "1a", 0.4898, 0, 0.0018], ["Sr", "1b", 0, 0.5, 0], ["Sr", "1b", 0.5075, 0.5, 0.5002], ["Ca", "1a", -0.0024, 0, 0.5012], ["Ca", "1a", 0.4961, 0, 0.5014], ["Ca", "1b", 0.0183, 0.5, 0.4989], ["Ca", "1b", 0.4915, 0.5, 0.0006], ["Mn", "2c", 0.2495, 0.2496, 0.2527], ["Fe", "2c", 0.2493, 0.2497, 0.749], ["Fe", "2c", 0.7486, 0.2504, 0.2533], ["Fe", "2c", 0.7485, 0.2504, 0.7488], ["O", "1a", 0.2812, 0, 0.276], ["O", "1a", 0.2714, 0, 0.7275], ["O", "1a", 0.7251, 0, 0.2312], ["O", "1a", 0.7306, 0, 0.773], ["O", "1b", 0.22, 0.5, 0.24], ["O", "1b", 0.231, 0.5, 0.7632], ["O", "1b", 0.7808, 0.5, 0.284], ["O", "1b", 0.7762, 0.5, 0.7165], ["O", "2c", 0.0007, 0.2224, 0.2743], ["O", "2c", 0.2656, 0.2681, 0.5], ["O", "2c", 0.2324, 0.2337, 0.0021], ["O", "2c", 0.4976, 0.2807, 0.2302], ["O", "2c", 0.5013, 0.2741, 0.7709], ["O", "2c", 0.7622, 0.2737, 0.999], ["O", "2c", 0.724, 0.2178, 0.5027], ["O", "2c", 0.9971, 0.2295, 0.7275]], "relaxed_in": "r²SCAN+U (U = 1.7 eV on Mn and 2.5 eV on Fe)", "starting_structure": "a calculated one from the Materials Project"}, "ground_state": {"method": "r²SCAN+U", "program": "our DFT code", "energy_above_hull_meV_per_atom": 26, "magnetic_order": "ferromagnetic"}, "notes_on_the_results": {"notes": ["Within 1.5 eV of the Fermi level the density of states, per eV and atom and averaged over about 0.1 eV, is highest (1.17) at −1.20 eV. It stays above half of that from −2.68 to −0.53 eV, which reaches beyond those 1.5 eV. Within 1.5 eV of the Fermi level it is lowest (0.061) at +0.75 eV.", "The remaining notes are on the crystal's structure and ground state.", "The electrons with a U may settle in several states, and this is the lowest that a search found in this cell.", "The crystal comes out as a metal with its U, which suits insulators: a U favours moments, and an order of charges or orbitals that would open a gap can be missed."]}, "run_times": {"this_property": ["Our DFT code, r²SCAN+U single point with density of states, 2 runs (40 atoms, 5×5×5 k-mesh, 9×9×9 k-mesh for the density of states, spin-polarised): 15 to 16 min each on 16 vCPUs (AMD EPYC).", "Of these, the runs added for the analysis of the shells (methods run: r²SCAN+U) used 4.4 vCPU-hours.", "Of these, the runs added for the analysis of the Fermi level (methods run: r²SCAN+U) used 4.1 vCPU-hours.", "A calculation may also rest on runs that weren't added for it."]}}